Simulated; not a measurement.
{"series": "Crystals in P-62m with 3 Lu, 1+2 Pd and 3 X in the primitive cell: Hall coefficients", "what_changes": "the element X, and at times its site or the structure's type", "about": "These values are gathered from the members' own records, and the series may have further members that aren't given here. A pair of members is compared in the methods that have both. The methods disagree on it if two put it in opposite orders, each by more than any stated margin, and it's otherwise too close to tell if one is within that margin. Signs are counted likewise. A percentage is null where the mean size is within the margin. Agreement between methods doesn't show that they're right.", "quantities": [{"quantity": "the mean weak-field Hall coefficient at 295 K, for equal mean free paths, in 1e-10 m³/C", "methods_and_checks": ["Plane-wave PAW DFT, on perfect crystals at zero pressure, some of which may really be disordered, or stable only at another pressure or temperature. The main method is r²SCAN. Every method takes the main one's 0 K lattice. The transport is semiclassical, and the scattering isn't calculated: all states are assumed to have equal paths. The mean is a third of the Hall tensor's trace, and is negative for electrons. Our Hall coefficients missed their lab check, which was fixed beforehand for equal paths. In 15 nonmagnetic compounds at room temperature, two of them silicides and none an aluminide, the main method's differed from the measured ones by a median 59%, with one sign wrong, and 5 of 14 elements' signs were wrong too. For equal times the compounds' differed by 57%, with no sign wrong. With the phonons' own scattering they differed by 39%, with no sign wrong, in the 14 that gave a value. Most of the measurements are of films or were read off figures, and three doubtful ones were left out. Other studies of three of our worst misses, which we looked for only afterwards, differ from those used by up to tenfold and lie nearer to ours, so these figures may overstate our errors up to twofold."], "members": [{"member": "LuPdAl (P-62m)", "note": "In HSE06 the program warned of a possible lower state, with a gap or unpaired spins, though true metals can get that warning too. None was searched for. In r²SCAN its bands' parts of the mean Hall coefficient for equal paths nearly cancel, so unequal scattering could change even its sign. In r²SCAN its ρλ differs 2.3-fold between directions, so a polycrystal's Hall coefficient can lie far from this mean.", "r²SCAN": 0.638, "PBEsol": 0.956, "LAK": 0.561, "HSE06": 0.669, "r²SCAN with spin–orbit coupling": 0.684}, {"member": "LuPdIn (P-62m)", "note": "In HSE06 the program warned of a possible lower state, with a gap or unpaired spins, though true metals can get that warning too. None was searched for. The mean Hall coefficient's sign depends on the scattering: r²SCAN's for equal paths is the opposite of that for equal times, and so may be wrong. In r²SCAN its bands' parts of the mean Hall coefficient for equal paths nearly cancel, so unequal scattering could change even its sign. In r²SCAN its ρλ differs 2.5-fold between directions, so a polycrystal's Hall coefficient can lie far from this mean.", "r²SCAN": -0.725, "PBEsol": -0.466, "LAK": -0.579, "HSE06": -0.544, "r²SCAN with spin–orbit coupling": -1.02}, {"member": "LuPdSn (P-62m)", "note": "In HSE06 the program warned of a possible lower state, with a gap or unpaired spins, though true metals can get that warning too. None was searched for. In r²SCAN its ρλ differs 4-fold between directions, so a polycrystal's Hall coefficient can lie far from this mean.", "r²SCAN": 8.76, "PBEsol": 8.08, "LAK": 9.21, "HSE06": 9.53, "r²SCAN with spin–orbit coupling": 8.67}], "agreement": {"margin": 0.05, "all methods": {"on_each_member's_sign": {"agree": 3, "disagree": 0}, "on_each_pair's_order": {"agree": 3, "disagree": 0}}, "PBEsol against r²SCAN": {"on_each_member's_sign": {"agree": 3, "disagree": 0}, "on_each_pair's_order": {"agree": 3, "disagree": 0}, "mean_difference": -0.0343, "mean_absolute_difference_as_percent_of_the_mean_size": 12.4, "mean_absolute_difference_in_changes_between_members_as_percent_of_their_mean_size": 10.5}, "LAK against r²SCAN": {"on_each_member's_sign": {"agree": 3, "disagree": 0}, "on_each_pair's_order": {"agree": 3, "disagree": 0}, "mean_difference": 0.173, "mean_absolute_difference_as_percent_of_the_mean_size": 6.6, "mean_absolute_difference_in_changes_between_members_as_percent_of_their_mean_size": 5.6}, "HSE06 against r²SCAN": {"on_each_member's_sign": {"agree": 3, "disagree": 0}, "on_each_pair's_order": {"agree": 3, "disagree": 0}, "mean_difference": 0.327, "mean_absolute_difference_as_percent_of_the_mean_size": 9.7, "mean_absolute_difference_in_changes_between_members_as_percent_of_their_mean_size": 7.8}, "r²SCAN with spin–orbit coupling against r²SCAN": {"on_each_member's_sign": {"agree": 3, "disagree": 0}, "on_each_pair's_order": {"agree": 3, "disagree": 0}, "mean_difference": -0.113, "mean_absolute_difference_as_percent_of_the_mean_size": 4.3, "mean_absolute_difference_in_changes_between_members_as_percent_of_their_mean_size": 3.6}}}, {"quantity": "the mean weak-field Hall coefficient at 295 K, for equal relaxation times, in 1e-10 m³/C", "methods_and_checks": ["Plane-wave PAW DFT, on perfect crystals at zero pressure, some of which may really be disordered, or stable only at another pressure or temperature. The main method is r²SCAN. Every method takes the main one's 0 K lattice. The transport is semiclassical, and the scattering isn't calculated: all states are assumed to have equal times. The mean is a third of the Hall tensor's trace, and is negative for electrons. Our Hall coefficients missed their lab check, which was fixed beforehand for equal paths. In 15 nonmagnetic compounds at room temperature, two of them silicides and none an aluminide, the main method's differed from the measured ones by a median 59%, with one sign wrong, and 5 of 14 elements' signs were wrong too. For equal times the compounds' differed by 57%, with no sign wrong. With the phonons' own scattering they differed by 39%, with no sign wrong, in the 14 that gave a value. Most of the measurements are of films or were read off figures, and three doubtful ones were left out. Other studies of three of our worst misses, which we looked for only afterwards, differ from those used by up to tenfold and lie nearer to ours, so these figures may overstate our errors up to twofold."], "members": [{"member": "LuPdAl (P-62m)", "note": "In HSE06 the program warned of a possible lower state, with a gap or unpaired spins, though true metals can get that warning too. None was searched for. In r²SCAN its bands' parts of the mean Hall coefficient for equal paths nearly cancel, so unequal scattering could change even its sign. In r²SCAN its ρλ differs 2.3-fold between directions, so a polycrystal's Hall coefficient can lie far from this mean.", "r²SCAN": 1.9, "PBEsol": 2.44, "LAK": 1.61, "HSE06": 1.83, "r²SCAN with spin–orbit coupling": 2.04}, {"member": "LuPdIn (P-62m)", "note": "In HSE06 the program warned of a possible lower state, with a gap or unpaired spins, though true metals can get that warning too. None was searched for. The mean Hall coefficient's sign depends on the scattering: r²SCAN's for equal paths is the opposite of that for equal times, and so may be wrong. In r²SCAN its bands' parts of the mean Hall coefficient for equal paths nearly cancel, so unequal scattering could change even its sign. In r²SCAN its ρλ differs 2.5-fold between directions, so a polycrystal's Hall coefficient can lie far from this mean.", "r²SCAN": 2.92, "PBEsol": 3.07, "LAK": 2.71, "HSE06": 2.71, "r²SCAN with spin–orbit coupling": 3.26}, {"member": "LuPdSn (P-62m)", "note": "In HSE06 the program warned of a possible lower state, with a gap or unpaired spins, though true metals can get that warning too. None was searched for. In r²SCAN its ρλ differs 4-fold between directions, so a polycrystal's Hall coefficient can lie far from this mean.", "r²SCAN": 11.8, "PBEsol": 10.9, "LAK": 11.8, "HSE06": 12.1, "r²SCAN with spin–orbit coupling": 11.1}], "agreement": {"margin": 0.05, "all methods": {"on_each_member's_sign": {"agree": 3, "disagree": 0}, "on_each_pair's_order": {"agree": 3, "disagree": 0}}, "PBEsol against r²SCAN": {"on_each_member's_sign": {"agree": 3, "disagree": 0}, "on_each_pair's_order": {"agree": 3, "disagree": 0}, "mean_difference": -0.07, "mean_absolute_difference_as_percent_of_the_mean_size": 9.6, "mean_absolute_difference_in_changes_between_members_as_percent_of_their_mean_size": 14.5}, "LAK against r²SCAN": {"on_each_member's_sign": {"agree": 3, "disagree": 0}, "on_each_pair's_order": {"agree": 3, "disagree": 0}, "mean_difference": -0.167, "mean_absolute_difference_as_percent_of_the_mean_size": 3.0, "mean_absolute_difference_in_changes_between_members_as_percent_of_their_mean_size": 2.9}, "HSE06 against r²SCAN": {"on_each_member's_sign": {"agree": 3, "disagree": 0}, "on_each_pair's_order": {"agree": 3, "disagree": 0}, "mean_difference": 0.00667, "mean_absolute_difference_as_percent_of_the_mean_size": 3.5, "mean_absolute_difference_in_changes_between_members_as_percent_of_their_mean_size": 5.2}, "r²SCAN with spin–orbit coupling against r²SCAN": {"on_each_member's_sign": {"agree": 3, "disagree": 0}, "on_each_pair's_order": {"agree": 3, "disagree": 0}, "mean_difference": -0.0733, "mean_absolute_difference_as_percent_of_the_mean_size": 7.1, "mean_absolute_difference_in_changes_between_members_as_percent_of_their_mean_size": 10.5}}}, {"quantity": "the transverse magnetoresistance at 295 K, in 10 T and for a path of 10 nm, in %", "methods_and_checks": ["Plane-wave PAW DFT, on perfect crystals at zero pressure, some of which may really be disordered, or stable only at another pressure or temperature. The main method is r²SCAN. Every method takes the main one's 0 K lattice. The transport is semiclassical, and the scattering isn't calculated: all states are assumed to have equal paths. It's a mean over three axes at right angles, and has no lab check."], "members": [{"member": "LuPdAl (P-62m)", "note": "In HSE06 the program warned of a possible lower state, with a gap or unpaired spins, though true metals can get that warning too. None was searched for.", "r²SCAN": 2.4, "PBEsol": 2.4, "LAK": 2.5, "HSE06": 2.3, "r²SCAN with spin–orbit coupling": 2.4}, {"member": "LuPdIn (P-62m)", "note": "In HSE06 the program warned of a possible lower state, with a gap or unpaired spins, though true metals can get that warning too. None was searched for.", "r²SCAN": 2.4, "PBEsol": 2.5, "LAK": 2.3, "HSE06": 2.4, "r²SCAN with spin–orbit coupling": 2.2}, {"member": "LuPdSn (P-62m)", "note": "In HSE06 the program warned of a possible lower state, with a gap or unpaired spins, though true metals can get that warning too. None was searched for.", "r²SCAN": 1.3, "PBEsol": 1.2, "LAK": 1.3, "HSE06": 1.3, "r²SCAN with spin–orbit coupling": 0.95}], "agreement": {"margin": 0.01, "all methods": {"on_each_member's_sign": {"agree": 3, "disagree": 0}, "on_each_pair's_order": {"agree": 2, "disagree": 1}}, "PBEsol against r²SCAN": {"on_each_member's_sign": {"agree": 3, "disagree": 0}, "on_each_pair's_order": {"agree": 2, "disagree": 0, "too_close_to_tell": 1}, "mean_difference": 0.0, "mean_absolute_difference_as_percent_of_the_mean_size": 3.3, "mean_absolute_difference_in_changes_between_members_as_percent_of_their_mean_size": 18.2}, "LAK against r²SCAN": {"on_each_member's_sign": {"agree": 3, "disagree": 0}, "on_each_pair's_order": {"agree": 2, "disagree": 0, "too_close_to_tell": 1}, "mean_difference": 0.0, "mean_absolute_difference_as_percent_of_the_mean_size": 3.3, "mean_absolute_difference_in_changes_between_members_as_percent_of_their_mean_size": 18.2}, "HSE06 against r²SCAN": {"on_each_member's_sign": {"agree": 3, "disagree": 0}, "on_each_pair's_order": {"agree": 2, "disagree": 0, "too_close_to_tell": 1}, "mean_difference": -0.0333, "mean_absolute_difference_as_percent_of_the_mean_size": 1.6, "mean_absolute_difference_in_changes_between_members_as_percent_of_their_mean_size": 9.1}, "r²SCAN with spin–orbit coupling against r²SCAN": {"on_each_member's_sign": {"agree": 3, "disagree": 0}, "on_each_pair's_order": {"agree": 2, "disagree": 0, "too_close_to_tell": 1}, "mean_difference": -0.183, "mean_absolute_difference_as_percent_of_the_mean_size": 9.0, "mean_absolute_difference_in_changes_between_members_as_percent_of_their_mean_size": 31.8}}}]}